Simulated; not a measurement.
{"formula": "MgPdPt2O6", "space_group": "Cmmm", "property": "point defect", "of": {"defect": "interstitial Mg"}, "method": {"name": "r²SCAN supercell at one k-point, searched from several starting structures in PBEsol, corrected for its size, and set against HSE06's band edges", "program": "VASP 6.6.1, with our DFT code for the band edges and the permittivity, and pydefect 0.10.1 for the correction"}, "notes": ["Charges from +2 to 0 were calculated, in a supercell of 80 atoms whose images lie 9.5 Å apart. There, at one mean-value k-point, away from Γ, VASP relaxed seven defect structures with PBEsol, and then, with r²SCAN, the best at each charge that the defect held. A relaxation stops, often at its first step in the second functional, once it is predicted to gain under 4 meV more in the first or 8 meV in the second, and that gain is counted. One that runs out of steps may have up to 50 meV left. The size correction (after Kumagai and Oba) uses a static permittivity of 11.5 to 13.6 by axis.", "Only its likeliest places were calculated, so a lower one may have been missed. Only the nearest neighbours are listed, so longer bonds may be left out."], "caution": "Some of these results are doubtful; see the notes after them.", "structure": {"cell": {"a": 7.079, "b": 9.92, "c": 3.17}, "sites": [["Mg", "2a", 0, 0, 0], ["Pd", "2b", 0.5, 0, 0], ["Pt", "4f", 0.25, 0.25, 0.5], ["O", "4j", 0, 0.1482, 0.5], ["O", "8p", 0.2125, 0.3723, 0]], "relaxed_in": "r²SCAN", "starting_structure": "a calculated one from the Open Quantum Materials Database"}, "values": {"host_band_gap_eV": 2.17, "stable_charges": [2, 1], "further_charges_may_be_stable": true, "transition_levels": [{"charges": "+2/+1", "above_valence_band_eV": null, "below_conduction_band_eV": null}], "formation_energy_with_fermi_level_at_valence_band_top_eV": {"+2": 2.2, "+1": null}, "formation_energy_with_fermi_level_in_mid_gap_eV": 4.37, "growth_for_these_energies": {"chemical_potentials_from_elements_at_0_K_eV": {"Mg": -4.88}, "in_equilibrium_with": ["solid PdO from the Materials Project", "solid PdPt₃ from Alexandria", "solid Mg₆PtO₈ from our own calculations"]}, "unpaired_electrons": {"+2": 0, "+1": 1}}, "ground_state": {"method": "r²SCAN", "program": "our DFT code", "energy_above_hull_meV_per_atom": 0, "magnetic_order": "none"}, "notes_on_the_results": {"notes": ["Aligned by the mean electrostatic potential, HSE06's valence-band top lies 0.78 eV below r²SCAN's, and its conduction-band bottom 0.45 eV above r²SCAN's, whose gap is 0.94 eV with the supercell's settings. These values leave out spin–orbit coupling, which hardly changes the ground state's gap. Unless it is said below, a deep level stays put while those edges move, so its depth changes by that edge's shift.", "It isn't known whether the defect can turn negative.", "At a charge of +2, it has 6 O at 2.07 to 2.10 Å. At a charge of +1 the defect has the localised electron. 36% of its orbital is on one Pt, with 14% in all on two O nearby. The Pt's 6 bonds to O, of 2.00 to 2.11 Å, lengthen by between 0.00 and 0.11 Å.", "By these energies the crystal can't form from O₂ at 1000 K and 1 bar (−1.10 eV for O), so the growth that needs the least of that gas is taken, whether or not it is the best. From its element at 0 K, whatever else that would form, it costs 4.88 eV less.", "The following capture's numbers are only for information, and aren't settled, since the energy of one of its two charges isn't. At a charge of +1 the defect can capture a hole from the valence-band top, which frees 1.60 eV. The atoms then move, by 1.6 amu^½ Å in mass-weighted distance, and give 0.32 eV to phonons, so the emission peaks at 1.29 eV. Of that relaxation, 0.06 eV is the correction for the cell's size, mostly for the ions' polarisation beyond it. The motion and its forces are only those within the cell. By the forces that set off that motion, the phonons' mean energy is 53 meV, and so the Huang–Rhys factor is 6.0. That makes the band 0.31 eV wide at half its height in the cold, and 0.35 eV at 300 K. The two states' parabolas cross 1.3 eV up, which is the classical barrier to capture without light. Any error in HSE06's gap passes into these energies.", "These further numbers aren't settled. A state at a charge of 0 isn't counted, since this method can't put a further, loosely held electron on the same footing as the trapped first one. If it is counted, then by r²SCAN's own states, at +2, +1 and 0, without the trapped one, (+1/0) lies 0.01 eV inside the conduction band. A carrier in a wide orbital is counted from its band edge there, and moves with it from r²SCAN to HSE06. The energy of so spread an electron depends on the cell. At its one k-point, the perfect crystal's lowest empty level lies 0.13 eV above the conduction-band bottom.", "At a charge of +1 the electron is loosely trapped. In our tests such ones came out up to 1.1 eV deeper than in HSE06, so that charge's energy and levels aren't settled. Whether a charge more negative than +1 is stable isn't known, since that turns on an energy that this method can't give.", "These numbers aren't settled, and are only for information. With the Fermi level at the valence-band top, the formation energy came out at 3.81 eV at a charge of +1 and 5.78 eV or less at 0. A bound isn't a run's energy, but that of the next charge with a weakly bound carrier added. A localised carrier's energy is from an orbital of the distorted cell without it, and moves with its band edge from r²SCAN to HSE06. Counted from the valence-band top, the runs put the level (+2/+1) at 1.60 eV.", "The remaining notes are on the crystal's structure and ground state.", "In our tests on compounds of Rh, Ir, Pd, Pt or Au with oxygen or a halogen, so narrow a gap in r²SCAN was typically 45 to 65% narrower than HSE06's, which may itself be too wide."], "on_the_method": {"known_error": "This sort of defect wasn't checked systematically, but donors' levels deeper than 0.1 eV were 0.4 eV from measured ones on average, and anion vacancies' 0.6 eV; formation energies were 0.5 eV off for Schottky and Frenkel pairs, nearly all in halides, and a like calculation of neutral oxygen vacancies was 0.8 eV off."}}, "run_times": {"this_property": ["Our DFT code, r²SCAN single point (10 atoms, 105 k-points): 7 s on 4 vCPUs (AMD EPYC).", "Our DFT code, HSE06 single point with band energies (10 atoms, 150 k-points, bands at 5 k-points): 94 s on 16 vCPUs (AMD EPYC).", "Our DFT code, r²SCAN single point with band energies (10 atoms, 150 k-points, bands at 4 k-points): 8 s on 4 vCPUs (AMD EPYC).", "Our DFT code, r²SCAN DFPT Γ-point phonons, permittivity and Born charges with their ground state (10 atoms, 240 k-points, further k-points of its own for the field's response): 43 s on 16 vCPUs (AMD EPYC).", "pydefect, finite-size charge corrections, 10 runs: 2 to 4 s each on 4 vCPUs (Intel Xeon), summing to 25 s.", "Its runs, timed or not, include those on the perfect crystal, and any on an element, but not those behind its hull of competing phases."]}}